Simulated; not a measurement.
{"formula": "TlYMo2O8", "space_group": "P-3m1", "property": "effective masses", "method": {"name": "r²SCAN without spin–orbit coupling or phonons, as the bare bands' conductivity masses, averaged over each edge's carriers at 300 K", "program": "The DFT code and BoltzTraP2 26.3.1", "known_error": "In our tests against HSE06 with spin–orbit coupling, r²SCAN's mean masses were 8% off for the electrons of 12 semiconductors and 13% off for the holes of nine, which were mostly too light."}, "notes": ["A carrier's mass is the harmonic mean over directions.", "The distance to the next band is the least at one k-point, among the states within 0.1 eV of the edge.", "Spin–orbit coupling on its heavy atoms can change the masses markedly.", "The remaining notes are on the crystal's structure and ground state.", "In a wide-gap oxide of Ti, V, Nb, Ta, Mo or W, the gap in r²SCAN is typically 0 to 15% below the measured edge of absorption, by our tests."], "caution": "The crystal's structure or ground state is in some doubt; see the notes after the results.", "values": {"electron_mass_mₑ": 1.7, "electron_masses_by_direction_mₑ": {"in the ab plane": 1.2, "along c": 40}, "electron_density_of_states_mass_mₑ": 4.7, "effective_density_of_conduction_states_at_300_K_per_cm3": 2.6e+20, "conduction_bottom_at": "A", "distance_to_the_next_conduction_band_eV": 0.0, "hole_mass_mₑ": 1.9, "hole_masses_by_direction_mₑ": {"in the ab plane": 5.0, "along c": 0.85}, "hole_density_of_states_mass_mₑ": 2.2, "effective_density_of_valence_states_at_300_K_per_cm3": 8.4e+19, "valence_top_at": "A", "distance_to_the_next_valence_band_eV": 0.19}, "structure": {"cell": {"a": 5.976, "c": 7.553}, "sites": [["Tl", "1a", 0, 0, 0], ["Y", "1b", 0, 0, 0.5], ["Mo", "2d", "1/3", "2/3", 0.2399], ["O", "2d", "1/3", "2/3", 1.0122], ["O", "6i", 0.1705, 0.8295, 0.3167]], "relaxed_in": "r²SCAN", "starting_structure": "a calculated one from the Open Quantum Materials Database"}, "ground_state": {"method": "r²SCAN", "program": "dft", "energy_above_hull_meV_per_atom": 20, "magnetic_order": "none"}, "notes_on_the_results": {"notes": ["Two bands meet at the conduction bottom, to within 5 meV.", "The remaining notes are on the crystal's structure and ground state.", "The crystal lies 20 meV per atom above another structure of this formula, one built by analogy with a form of TlNdMo₂O₈, in space group P4/nnc."]}, "run_times": {"this_property": ["r²SCAN single point with band energies, 2 runs (12 atoms, 36 k-points): 10 s (bands at 1 k-point) and 17 s (bands at 38 k-points) on 4 vCPUs (Intel Xeon).", "r²SCAN single point with band energies, 4 runs (12 atoms, 36 k-points): from 14 s (bands at 192 k-points) to 19 s (bands at 320 k-points) on 16 vCPUs (Intel Xeon), summing to 64 s.", "BoltzTraP2, band interpolation and Boltzmann transport (12 atoms, 11 bands, 422 irreducible k-points): 7 s on 4 vCPUs (Intel Xeon).", "Together these used 19 vCPU-minutes."]}}